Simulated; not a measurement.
{"title": "CH₂F₂ breaking its C–F bond, on bare β-Si₃N₄(0001)", "sort": "an etchant's dissociation", "process": "chemical etching, by neutral molecules or atoms in a vacuum, with no ions, light or solvent", "equation": "the surface + CH₂F₂(g) → CH₂F (on 1 N) + F (on 1 Si)", "notation": "A star marks an atom that is bound to the rest of the solid, a dot a dangling bond, and (g) one molecule or atom in the gas.", "surface": "bare β-Si₃N₄(0001).", "molecules": ["CH₂F₂, difluoromethane"], "series": [{"series": "A molecule breaks one of its bonds on a bare surface (the surface: bare β-Si₃N₄(0001))", "what_changes": "the etchant", "here": "CH₂F₂"}, {"series": "A molecule breaks one of its bonds on a bare surface (the etchant: CH₂F₂)", "what_changes": "the surface and its site", "here": "bare β-Si₃N₄(0001)"}], "method": {"slab": "The slab was cut from the bulk crystal, with five atomic planes. Its lowest layers are held at the bulk's places, and their cut bonds are capped with H. Its top was annealed with the learned potential PET-MAD-S 1.6, and r²SCAN+rVV10 then chose among several forms. For this record DFT relaxed all but the 60 held atoms of the slab's 123 (Si₄₅N₆₀H₁₈), in a periodic cell of 13.16 by 13.16 Å at 120° (1.50 nm²) that is 22.5 Å high. The cell's sides and the held atoms' places were set beforehand, with our DFT code, another plane-wave PAW code.", "dft": "Plane-wave PAW DFT in VASP 6.6.1, with a cutoff of 500 eV, the Γ point alone, Gaussian smearing of 0.01 eV and a dipole correction. Each gas is one molecule in a box, at the same cutoff. The PAW datasets are VASP's C_GW_new, F_GW_new, H_GW, N_GW_new and Si, whose projectors are applied in real space on slabs. Structures were converged on r²SCAN+rVV10's own forces, to 0.03 eV/Å unless a doubt says otherwise, by our optimiser, in which a learned potential only chooses the next point. Each energy is then a single point from a fresh start, with its total moment held at a whole number. Where a closed shell on a slab had orbitals that polarise easily, or a narrow gap, a start with opposed moments was tried too, and a triplet if that won, if the gap was narrow or, in r²SCAN+rVV10, if one atom had filled and empty levels close together. A molecule with a small gap was tried at other total moments. Other methods began from r²SCAN+rVV10's moments, and on a slab kept an open shell's total. The lowest state is given, and that search can miss a lower one. The values in HSE06-D3(BJ), rev-vdW-DF2 and RPBE are such single points on r²SCAN+rVV10's structures, and not those methods' own minima or saddles. RPBE has no dispersion term, so can put a state that dispersion binds, as it does a large adsorbed molecule, far too high. Short launches in RPBE start each run, seed its spins, and print the charges of r²SCAN+rVV10's orbitals, which they then hold still. Their energies and forces, of which VASP can warn, aren't used. HSE06's exact exchange is on VASP's coarser grid (PRECFOCK = Fast), which by an estimate puts about 1% of such cases off by 0.02 to 0.05 eV, or over 10% of a small value.", "search": "Paths were searched with the potential PET-MAD (PET-MAD-S 1.6, learned from r²SCAN without spin), with D3(BJ) added. From 8 choices of reacting atoms it relaxed 141 poses with the bonds half made, tried to climb from 27 of them to saddles, and drove the bonds from 10 other starts, and found 12 paths, repeats included. 4 of the lowest paths were then tried in DFT. The record gives one that runs downhill from the gas if there is one, and otherwise the lowest, preferring those without side reactions. Each saddle has a negative curvature in DFT, and was followed down on both sides. A lower path, or another reaction altogether, may exist. Any barrier between the gas and the path's start wasn't searched for in DFT. Beside those counts, a second search from 40 new starts, with another learned potential, offered DFT no further path. The lowest product was sought from poses of the whole gas, and then by 207 relaxations in another learned potential, with the fragments set down at random sites or as in like cases' products. DFT relaxed 2 of the forms that those searches gave. The times that are listed leave out those searches' runs on the potentials.", "zero_point_terms": "They are harmonic, from the vibrations of 12 atoms at and around the reacting bonds, with all the others held. DFT's are from central differences of 0.03 Å, which soften the turning of an X–H, so that a free H₂'s or HF's reads up to about 200i cm⁻¹. "}, "known_errors": ["This sort of step hasn't been checked against measurements. Where 17 saddles from the same search were set against experiments, mostly for small molecules on silicon and metals, r²SCAN+rVV10's energy from the gas was off by 0.38 eV on average (70% of their mean size), and too low in 16. These checks, and any counts of repeated searches, are from calculations in our DFT code, another code. The quickest 26 of 28 steps that were searched afresh in both codes had the same sort of outcome, though in one a search found only a part of the path. Their r²SCAN+rVV10 barriers and other energies differed by a mean 0.018 eV (under 2%), and by at most 0.05 eV but for two reaction energies (0.13 and 0.28 eV), whose searches probably found different products. The other 2 weren't compared.", "In a random 44 steps with a whole barrier, a harder search from another seed moved that by a mean 0.04 eV (3%), and lowered no highest saddle by over 0.05 eV, but in two it found only a barrier 0.3 or 0.5 eV (5 or 48%) higher. Of eight with a partial or stray path, it lowered one by 1.05 eV (75% of those barriers' mean). Of 11 with no barrier, it gave a saddle in one. ", "Energies are electronic ones, extrapolated to no smearing, with no zero-point, thermal or entropy terms and no spin–orbit coupling. They hold for this slab and coverage, and the slab's size wasn't varied for this case.", "The usual search tries only some starts, at nearby pairs of sites, so for a dissociation it can miss a much easier route, such as an attack from another side or by a farther atom."], "doubts": ["This is the cleaved face, whose threefold Si and twofold N atoms have states in the gap. The crystal's own narrow channels run straight through the slab, to its held back."], "reacting_bonds": {"mechanism_searched": "One C–F bond parts. The halves were drawn towards open atoms of the surface, but are free to end anywhere, or to part further.", "site_and_mechanism": "with F drawn to Si and C to N", "bonds_to_break": ["F127–C124"], "pairs_that_the_search_drew_together": ["Si85–F127", "N103–C124"]}, "outcome": "One saddle was found on the path. The lowest product found with no other bond of the gas parted is another form of CH₂F (on 1 N) + F (on 1 Si).", "values": [{"quantity": "barrier", "definition": "The energy of the saddle less that of the path's start.", "eV": {"r²SCAN+rVV10": 0.28, "HSE06-D3(BJ)": 0.34, "rev-vdW-DF2": 0.21, "RPBE": 0.27}, "agreement": "The slab's 3 methods with dispersion span 0.13 eV, or 46% of r²SCAN+rVV10's value.", "zero_point_term_to_add_eV": {"r²SCAN+rVV10": -0.1}}, {"quantity": "saddle's energy from the gas", "definition": "The energy of the saddle less that of the reactants apart. It's negative where the saddle lies below the gas's level.", "eV": {"r²SCAN+rVV10": -0.86, "HSE06-D3(BJ)": -0.67, "rev-vdW-DF2": -0.72, "RPBE": 0.0}, "agreement": "The slab's 3 methods with dispersion agree on the sign, and span 0.19 eV, or 22% of r²SCAN+rVV10's value.", "zero_point_term_to_add_eV": {"r²SCAN+rVV10": -0.06}}, {"quantity": "reverse barrier", "definition": "The energy of the saddle less that of the path's end.", "eV": {"r²SCAN+rVV10": 2.59, "HSE06-D3(BJ)": 2.67, "rev-vdW-DF2": 2.49, "RPBE": 2.45}, "agreement": "The slab's 3 methods with dispersion span 0.18 eV, or 7% of r²SCAN+rVV10's value.", "zero_point_term_to_add_eV": {"r²SCAN+rVV10": -0.12}}, {"quantity": "adsorption energy", "definition": "The energy of the path's start less that of the reactants apart. It's negative where the gas binds, before it reacts. Only places near the reacting sites were searched.", "eV": {"r²SCAN+rVV10": -1.14, "HSE06-D3(BJ)": -1.01, "rev-vdW-DF2": -0.94, "RPBE": -0.27}, "agreement": "The slab's 3 methods with dispersion agree on the sign, and span 0.20 eV, or 18% of r²SCAN+rVV10's value. RPBE, without dispersion, has the same sign as r²SCAN+rVV10.", "zero_point_term_to_add_eV": {"r²SCAN+rVV10": 0.04}}, {"quantity": "reaction energy", "definition": "The energy of the path's end less that of the reactants apart. It's negative where the step releases energy. The product is the minimum in which this path ends, and may not be the lowest.", "eV": {"r²SCAN+rVV10": -3.44, "HSE06-D3(BJ)": -3.34, "rev-vdW-DF2": -3.21, "RPBE": -2.44}, "agreement": "The slab's 3 methods with dispersion agree on the sign, and span 0.23 eV, or 7% of r²SCAN+rVV10's value. RPBE, without dispersion, has the same sign as r²SCAN+rVV10.", "zero_point_term_to_add_eV": {"r²SCAN+rVV10": 0.05}}, {"quantity": "reaction energy to the lowest product found", "definition": "The energy of the same bond's splitting, to the lowest product of a separate search over sites and conformers, which a learned potential proposed and DFT relaxed. No path to that product was calculated. This case's series take this value. In it C124 is bonded to H126, H125, F128 and N99; F127 is bonded to Si85.", "eV": {"r²SCAN+rVV10": -4.13, "HSE06-D3(BJ)": -3.99, "rev-vdW-DF2": -3.81, "RPBE": -3.03}, "agreement": "The slab's 3 methods with dispersion agree on the sign, and span 0.32 eV, or 8% of r²SCAN+rVV10's value. RPBE, without dispersion, has the same sign as r²SCAN+rVV10."}], "rate_constants": {"about": "log₁₀ of rates in s⁻¹ over one saddle at one site, by harmonic transition-state theory. Each takes its method's energies, and r²SCAN+rVV10's quantum vibrations of the atoms that the zero-point terms cover, with those under 50 cm⁻¹ raised to that. The spread is that of the methods with dispersion. It isn't the whole error, since tunnelling, other paths, anharmonic motion and the other atoms' entropy are left out. None is given where a barrier is too low for the theory, or from a molecule that the method binds by under 3kT. They haven't been checked against measurements, and aren't rates of growth or etching.", "tables": [{"of": "From the path's start over the saddle. The molecule can desorb instead, so this doesn't rank gases by how readily they react.", "rates": [{"celsius": 25, "log10_per_second": {"r²SCAN+rVV10": 9.3, "HSE06-D3(BJ)": 8.3, "rev-vdW-DF2": 10.4, "RPBE": 9.3}, "spread_in_decades": 2.1}, {"celsius": 250, "log10_per_second": {"r²SCAN+rVV10": 10.7, "HSE06-D3(BJ)": 10.2, "rev-vdW-DF2": 11.4, "RPBE": 10.8}, "spread_in_decades": 1.2}, {"celsius": 600, "log10_per_second": {"r²SCAN+rVV10": 11.6, "HSE06-D3(BJ)": 11.3, "rev-vdW-DF2": 12.0, "RPBE": 11.6}, "spread_in_decades": 0.7}]}, {"of": "Backwards from the path's end over the saddle. ", "rates": [{"celsius": 25, "log10_per_second": {"r²SCAN+rVV10": -29.1, "HSE06-D3(BJ)": -30.5, "rev-vdW-DF2": -27.4, "RPBE": -26.7}, "spread_in_decades": 3.1}, {"celsius": 250, "log10_per_second": {"r²SCAN+rVV10": -10.9, "HSE06-D3(BJ)": -11.7, "rev-vdW-DF2": -9.9, "RPBE": -9.5}, "spread_in_decades": 1.8}, {"celsius": 600, "log10_per_second": {"r²SCAN+rVV10": -1.1, "HSE06-D3(BJ)": -1.6, "rev-vdW-DF2": -0.5, "RPBE": -0.3}, "spread_in_decades": 1.1}]}]}, "states": {"about": "All of these are r²SCAN+rVV10's, unless a key names another method. An atom's number is its place in the cell, and a bonded neighbour is any atom within about 1.3 times the sum of the covalent radii, which at a saddle can be a mere contact. Energies count from the surface before the step, with any arriving gas far away. An imaginary wavenumber is from DFT's curvature along a direction that the optimiser's model gave, so its size is roughly a lower limit. Stiff vibrations are the harmonic ones above 1300 cm⁻¹, of the atoms around the reacting bonds alone. A slab's gap and edges are those of the whole thin slab at its k-points, surface states and underside included, so they aren't the material's own. Where a molecule has no bound empty level, its LUMO is a state of its box. The dipole is the whole cell's, and is positive where its positive end is on top. Bader's charges are from VASP's smooth valence density, in basins that critic2 found, and in tests lay up to 0.23 e from those of our DFT code (about 6% of Si's, and 10% of H's). ", "in_order": [{"state": "the surface before the step", "is": "a minimum", "bonded_neighbours_Å": {"Si85": "N99 1.60, N79 1.70, N94 1.74", "N103": "Si93 1.60, Si67 1.68"}, "bader_charges_e": {"Si85": 2.91, "N103": -2.15}, "gap_eV": {"r²SCAN+rVV10": 2.87, "HSE06-D3(BJ)": 3.77}, "band_edges_from_the_vacuum_eV": {"r²SCAN+rVV10": {"highest_filled": -6.21, "lowest_empty": -3.33}, "HSE06-D3(BJ)": {"highest_filled": -6.76, "lowest_empty": -2.99}}, "dipole_e_Å": -1.15}, {"state": "the arriving gas", "is": "a molecule of CH₂F₂", "lengths_Å": {"F127–C124": 1.36}, "stiff_vibrations_per_cm": [1437, 1518, 3028, 3103], "bonded_neighbours_Å": {"C124": "H125 1.09, H126 1.09, F127 1.36, F128 1.36", "F127": "C124 1.36"}, "bader_charges_e": {"C124": 1.16, "F127": -0.67}, "homo_lumo_gap_eV": {"r²SCAN+rVV10": 8.4, "HSE06-D3(BJ)": 9.16}}, {"state": "the path's start", "is": "a minimum", "energy_eV": -1.14, "lengths_Å": {"F127–C124": 1.54, "Si85–F127": 1.79, "N103–C124": 2.87}, "stiff_vibrations_per_cm": [1389, 1437, 3071, 3231], "bonded_neighbours_Å": {"Si85": "N99 1.61, N79 1.72, N94 1.78, F127 1.79", "N103": "Si93 1.60, Si67 1.69", "C124": "H126 1.08, H125 1.09, F128 1.32, F127 1.54", "F127": "C124 1.54, Si85 1.79"}, "bader_charges_e": {"Si85": 3.07, "N103": -2.16, "C124": 0.91, "F127": -0.72, "sum over the atoms from the gas": -0.04}, "gap_eV": {"r²SCAN+rVV10": 2.73, "HSE06-D3(BJ)": 3.63}, "dipole_e_Å": -0.77}, {"state": "the saddle", "is": "a saddle", "energy_eV": -0.86, "lengths_Å": {"F127–C124": 2.36, "Si85–F127": 1.63, "N103–C124": 2.85}, "stiff_vibrations_per_cm": [1327, 1563, 2691, 2919], "bonded_neighbours_Å": {"Si85": "N99 1.62, N79 1.76, N94 1.81, F127 1.63", "N103": "Si93 1.60, Si67 1.70", "C124": "H126 1.11, H125 1.11, F128 1.27", "F127": "Si85 1.63"}, "bader_charges_e": {"Si85": 3.11, "N103": -2.13, "C124": 0.65, "F127": -0.84, "sum over the atoms from the gas": -0.15}, "gap_eV": {"r²SCAN+rVV10": 0.51, "HSE06-D3(BJ)": 1.39}, "dipole_e_Å": -0.73}, {"state": "the path's end", "is": "a minimum", "energy_eV": -3.44, "lengths_Å": {"F127–C124": 4.44, "Si85–F127": 1.58, "N103–C124": 3.75}, "stiff_vibrations_per_cm": [1405, 1520, 2939, 3059], "bonded_neighbours_Å": {"Si85": "F127 1.58, N99 1.63, N79 1.78, N94 1.82", "N103": "Si93 1.59, Si67 1.68", "C124": "H126 1.10, H125 1.10, F128 1.38, N97 1.46", "F127": "Si85 1.58"}, "bader_charges_e": {"Si85": 3.12, "N103": -2.12, "C124": 0.91, "F127": -0.85, "sum over the atoms from the gas": -0.43}, "gap_eV": {"r²SCAN+rVV10": 1.81, "HSE06-D3(BJ)": 2.68}, "dipole_e_Å": -1.31, "other_bonds_since_the_reactants": "N97–C124 formed"}]}, "structures": {"about": "Positions in Å of the reacting groups and the atoms that hold them, with the vacuum along +z. The minima and saddles are r²SCAN+rVV10's. The slab is periodic in its plane, so two bonded atoms may be printed a cell apart.", "the path's start": "Si67 2.67 -0.19 11.62; N79 2.01 1.42 11.58; Si85 1.34 2.25 12.94; Si93 1.38 -2.36 12.78; N94 2.19 3.79 13.24; N97 6.33 -1.41 13.05; N99 -0.26 2.36 13.03; N103 2.23 -1.03 13.02; C124 3.11 0.79 15.06; H125 3.85 0.88 14.27; H126 2.75 -0.18 15.37; F127 1.83 1.38 14.42; F128 3.34 1.61 16.07", "the saddle": "Si67 2.66 -0.18 11.60; N79 2.01 1.42 11.58; Si85 1.39 2.17 13.04; Si93 1.37 -2.40 12.77; N94 2.20 3.78 13.24; N97 6.31 -1.38 13.07; N99 -0.23 2.33 13.04; N103 2.24 -1.08 12.98; C124 4.07 0.22 14.74; H125 4.53 1.10 14.23; H126 3.53 -0.61 14.24; F127 2.06 1.38 14.29; F128 4.07 0.22 16.01", "the path's end": "Si67 2.67 -0.17 11.64; N79 2.00 1.41 11.59; Si85 1.36 2.16 13.08; Si93 1.38 -2.38 12.79; N94 2.18 3.78 13.23; N97 6.40 -1.39 13.00; N99 -0.25 2.34 13.02; N103 2.30 -1.09 13.01; C124 5.84 -0.77 14.20; H125 6.02 0.31 14.26; H126 4.75 -0.93 14.25; F127 1.96 1.39 14.32; F128 6.44 -1.35 15.30"}, "run_times": ["search for the step's paths with the learned potential PET-MAD and D3(BJ) (128 atoms): 4,944 s on 16 vCPUs (AMD EPYC).", "starts for a second search with the learned potential PET-MAD and D3(BJ) (128 atoms): 469 s on 8 vCPUs (AMD EPYC).", "searches for saddles and their ends with a learned potential, and not DFT (128 atoms): 118 s on one shared H100.", "r²SCAN+rVV10 relaxation in VASP, with the learned potential PET-MAD choosing the steps (123 atoms): 461 s on 16 vCPUs (AMD EPYC).", "r²SCAN+rVV10 single point in VASP, after a rough start in RPBE, 9 runs (123 to 128 atoms): 207 to 689 s each on 32 vCPUs (AMD EPYC, Intel Xeon).", "r²SCAN+rVV10 relaxation of a molecule in VASP, with the learned potential PET-MAD choosing the steps (5 atoms): 182 s on 8 vCPUs (AMD EPYC).", "r²SCAN+rVV10 single point of a molecule in VASP, after a rough start in RPBE (5 atoms): 83 s on 8 vCPUs (Intel Xeon).", "r²SCAN+rVV10 search for saddles and their ends in VASP, with the learned potential PET-MAD choosing the steps (128 atoms): 5,086 s on 32 vCPUs (Intel Xeon).", "r²SCAN+rVV10 relaxation in VASP, with the learned potential PET-MAD choosing the steps, 5 runs (128 atoms): 318 to 974 s each on 32 vCPUs (AMD EPYC).", "rev-vdW-DF2 single point in VASP, after a rough start in RPBE, 5 runs (123 to 128 atoms): 168 to 738 s each on 16 vCPUs (AMD EPYC, Intel Xeon).", "RPBE single point in VASP, after a rough start in RPBE, 5 runs (123 to 128 atoms): 141 to 950 s each on 16 vCPUs (AMD EPYC, Intel Xeon).", "HSE06-D3(BJ) single point in VASP, after a rough start in RPBE, 5 runs (123 to 128 atoms): 452 to 593 s each on 32 vCPUs (AMD EPYC).", "rev-vdW-DF2 single point of a molecule in VASP, after a rough start in RPBE (5 atoms): 37 s on 8 vCPUs (AMD EPYC).", "RPBE single point of a molecule in VASP, after a rough start in RPBE (5 atoms): 20 s on 8 vCPUs (AMD EPYC).", "HSE06-D3(BJ) single point of a molecule in VASP, after a rough start in RPBE (5 atoms): 31 s on 8 vCPUs (AMD EPYC).", "r²SCAN+rVV10 force constants by finite differences in VASP, 4 runs (123 to 128 atoms): 2,104 to 8,946 s each on 32 vCPUs (AMD EPYC).", "r²SCAN+rVV10 force constants by finite differences in VASP (5 atoms): 788 s on 8 vCPUs (AMD EPYC)."]}